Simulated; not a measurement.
{"formula": "Ag2SiF6", "space_group": "C2/m", "property": "band gap", "method": {"name": "HSE06, without phonons or spin–orbit coupling, but for the values that name the coupling", "program": "dft", "known_error": "In our tests on ten ionic halides to which it gave 4 to 6 eV, HSE06 was 1.1 to 2.6 eV narrower than the measured band gap."}, "notes": ["The change that spin–orbit coupling makes to the gap is from HSE06 made self-consistent with it.", "Coordinates of k are in the reciprocal axes of the conventional cell."], "values": {"band_gap_eV": 4.57, "gap_type": "indirect", "valence_top_at": "zone-boundary point k = (1, 0, 0)", "conduction_bottom_at": "Γ", "least_direct_gap_eV": 4.76, "least_direct_gap_at": "Γ", "band_gap_with_spin_orbit_eV": 4.44, "least_direct_gap_with_spin_orbit_eV": 4.64}, "structure": {"cell": {"a": 9.436, "b": 5.349, "c": 5.893, "beta": 128.36}, "sites": [["Ag", "4i", 0.2221, 0, 0.7163], ["Si", "2a", 0, 0, 0], ["F", "4i", 0.219, 0, 0.3041], ["F", "8j", 0.048, 0.2238, 0.853]], "relaxed_in": "r²SCAN", "starting_structure": "a calculated one from the Open Quantum Materials Database"}, "ground_state": {"method": "r²SCAN", "program": "dft", "energy_above_hull_meV_per_atom": 0, "band_gap_eV": 3.0, "magnetic_order": "none"}, "notes_on_the_results": {"notes": ["The remaining notes are on the crystal's structure and ground state.", "The crystal's relaxation began in space group P2_1/c with 18 atoms in the primitive cell, and ended within 0.03 Å of the higher symmetry of space group C2/m."]}, "run_times": {"this_property": ["HSE06 single point with band energies (9 atoms, 75 k-points, bands at 5 k-points): 12 s on 16 vCPUs (Intel Xeon).", "r²SCAN+SOC single point with band energies (9 atoms, 60 k-points, with a search for the band edges over many further k-points): 10 s on 16 vCPUs (AMD EPYC).", "HSE06+SOC single point with band energies (9 atoms, 75 k-points, bands at 1 k-point): 93 s on 16 vCPUs (AMD EPYC).", "Together these used 31 vCPU-minutes."]}}